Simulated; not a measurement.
{"formula": "Bi2MnInO6", "space_group": "P1", "property": "magnetic ordering temperature, exchange couplings and magnons", "method": {"name": "r²SCAN+U (U = 1.7 eV on Mn) fit to collinear orders' energies, with a classical Monte Carlo", "program": "The DFT code and UppASD 6.0.2", "known_error": "On oxides and fluorides with a U it was mostly too low, and came within a quarter of the measured ordering temperature for 7 of 9 in our first test but only 1 of 11 in a second, where it gave 0.1 to 2 times the measured one, and it was far too high for a ferromagnetic iodide."}, "notes": ["The couplings are from the energies of collinear orders, with the relaxed crystal held. 28 runs were made, in cells of up to 40 atoms. The k-meshes have 16 to 36 points.", "The Curie–Weiss temperature is much rougher than an ordering temperature, and can have the wrong sign where couplings compete.", "A coupling's neighbours are the number of such pairs that an atom of its first site has, on average.", "With the same couplings, quantum spins S would have mean-field and Curie–Weiss temperatures (S + 1)/S times as large as these classical ones.", "With a U the couplings and magnons may still be too strong. Classical spins order too low, which can hide that in the temperature.", "The values leave out spin–orbit coupling.", "The remaining notes are on the crystal's structure and ground state.", "In our tests on oxides, the gap in r²SCAN with a U missed measured ones by 0.5 eV on average, and was about as often too wide as too narrow.", "r²SCAN+U can choose the wrong magnetic order, or give one to a crystal that really has none."], "values": {"curie_temperature_K": 18, "mean_field_temperature_K": 23, "curie_weiss_temperature_K": 23, "model_keeps_the_order": true, "magnon_bandwidth_meV": 5.3, "spin_wave_stiffness_meV_Å2": 15, "exchange_stiffness_pJ_per_m": 0.18, "mean_spins_with_what_they_induce_μB": {"Mn": 4.0}, "chief_couplings": [{"pair": "Mn–Mn", "distance_Å": 5.51, "neighbours": 2, "J_meV": 0.23}, {"pair": "Mn–Mn", "distance_Å": 5.68, "neighbours": 2, "J_meV": 0.15}, {"pair": "Mn–Mn", "distance_Å": 5.85, "neighbours": 2, "J_meV": 0.52}, {"pair": "Mn–Mn", "distance_Å": 5.89, "neighbours": 2, "J_meV": 0.59}, {"pair": "Mn–Mn", "distance_Å": 5.91, "neighbours": 2, "J_meV": 1.16}, {"pair": "Mn–Mn", "distance_Å": 5.91, "neighbours": 2, "J_meV": 0.36}, {"pair": "Mn–Mn", "distance_Å": 7.94, "neighbours": 2, "J_meV": -0.03}, {"pair": "Mn–Mn", "distance_Å": 8.72, "neighbours": 2, "J_meV": 0.03}]}, "structure": {"cell": {"a": 5.511, "b": 5.68, "c": 5.847, "alpha": 118.57, "beta": 117.42, "gamma": 90.43}, "sites": [["Bi", "1a", 0, 0, 0], ["Bi", "1a", 0.4708, 0.4914, 0.9851], ["Mn", "1a", 0.708, 0.1394, 0.4136], ["In", "1a", 0.2056, 0.6583, 0.4309], ["O", "1a", 0.0424, 0.361, 0.9228], ["O", "1a", 0.3578, 0.8287, 0.894], ["O", "1a", 0.406, 0.3108, 0.4162], ["O", "1a", 0.5376, 0.8396, 0.4228], ["O", "1a", 0.8498, 0.3439, 0.2939], ["O", "1a", 0.9286, 0.8873, 0.3075]], "relaxed_in": "r²SCAN+U (U = 1.7 eV on Mn)", "starting_structure": "a calculated one from the Alexandria database"}, "ground_state": {"method": "r²SCAN+U", "program": "dft", "energy_above_hull_meV_per_atom": 49, "magnetic_order": "ferromagnetic"}, "notes_on_the_results": {"notes": ["They are fitted to E = −Σ J e·e over pairs of unit vectors, so a positive J favours parallel spins. There are 9 couplings, out to 8.7 Å, which take in those of longer bonds. Of the couplings, 1 is too small to tell from none, and taken as none. The fit misses the energies by 0.03 meV per spin, where those energies span 5.3 meV per spin.", "All of one atom's couplings add up to: Mn +6.02 meV.", "In the model this order is stable against every small turn, so no spiral, canting or other order lies lower.", "The magnons are from linear spin-wave theory without anisotropy. Their stiffness is the geometric mean of three principal values that run from 8.9 to 29 meV Å².", "The remaining notes are on the crystal's structure and ground state.", "The gap depends on the magnetic order: on the k-points of the final runs in r²SCAN+U, an order with opposed spins at +2.1 meV per Mn has a gap about 0.3 eV wider than the given order's."]}, "run_times": {"this_property": ["r²SCAN+U single point, 28 runs (spin-polarised): from 10 s (20 atoms, 36 k-points) to 29 s (40 atoms, 16 k-points) on 16 vCPUs (AMD EPYC), summing to 8.7 min.", "UppASD, classical Heisenberg Monte Carlo temperature scan with the model's ground state and spin waves (1 spin and 8 couplings per cell, supercells of some thousands of spins): 20 s on 16 vCPUs (AMD EPYC).", "Together these used 2.4 vCPU-hours."]}}